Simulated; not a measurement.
{"material": "Ta on ZnSe(001)", "family": "semiconductors under one contact", "design": {"semiconductor": "ZnSe", "face": "(001)", "contact": "Ta"}, "name": "Ta on ZnSe(001)", "semiconductor": "ZnSe", "semiconductor_face": "(001)", "contact": "Ta", "contact_structure": "bcc", "contact_space_group": "Im-3m", "spin": "none, so any magnetic order is left out", "terminating_element": null, "segregated_element": null, "method": "Periodic cells of alternating semiconductor and contact, each with two interfaces and its own orientation of the contact, which takes the strain. The learned potential PET-MAD chose each cell's endings and arrangement. Our DFT code then relaxed all but the semiconductor's middle in r²SCAN (PAW, 480 eV). A barrier joins r²SCAN's Fermi level to the bulk's HSE06 band edges through the electrostatic potential in that middle, with spin–orbit coupling in the valence edge. It and the interface energy are means of the cell's two interfaces. The interface energy is against the bulk semiconductor and the strained contact, whose strain energy is the learned potential's, at the chemical potentials given, which are in the middle of any range that is left free, and against the pure element for any added atoms. That with no reservoir has each cell at the potentials that favour it least, of those that the two crystals allow. A relaxation has settled once its forces are under 0.12 eV/Å and the next step promises under 0.03 eV, or once they are under 0.35 eV/Å and two steps have gained under 0.03 eV.", "check_against_measurements": {"summary": "The calculated electron barriers were compared with 84 published values, for cleanly laid metals and a few silicides on 16 semiconductors, and their difference between two semiconductors under one contact was 0.42 eV off (root mean square), or 0.38 eV without two partly finished cases. Diamond, SiC, GaN and ZnO were then set aside, as their barriers had been 0.6 to 1.2 eV off in separate checks of changing the contact, and on the other eleven it was 0.30 eV off, against 0.58 eV for predicting none, with barriers that were 0.16 eV too low on average, and nearly 0.4 eV on ZnS, ZnTe and CdTe. The difference between two contacts on one III–V crystal was worse than predicting none, and so was that between two nitrides or other such compounds on Si or Ge. On Ge, counting a later comparison, six of the seven contacts that were calculated under 0.35 eV measure 0.49 to 0.60. The ordered alloys, InAs, GaSb, AlSb, AlP, BP, BAs, BeTe, CdSe, the polar faces of CdS, compound contacts on any of these but Si and Ge, hole barriers, interface energies and the effect of changing the face are unchecked.", "properties": {"electron barrier": {"bar": "missed, with an error in a change of 0.42 eV, against a bar of 0.40 and 1.50 for predicting no change, once two partly finished cases are counted", "least_change_taken_as_resolved": "0.45 eV"}}, "failed": {"a barrier's change between two contacts on one III–V crystal": "an error in a change of 0.22 eV, against a bar of 0.40 and 0.17 for predicting no change", "a barrier's change between two nitrides or other such compounds on Si or Ge": "an error in a change of 0.36 eV, against a bar of 0.40 and 0.26 for predicting no change"}}, "notes": ["every interface is clean and at 0 K; the search lets the outer 3 to 4 Å of each crystal mix, which for a reactive metal can take up most or all of the contact, as that may be only 11 Å thick", "the search is short and can miss the lowest arrangement, and the barriers have no image lowering or band bending", "the k-mesh is shifted to leave out the zone's centre, so states at a band's very edge aren't sampled; a negative barrier means that the Fermi level lies in the band, and its size is rough", "VASP supplied the band edges' small steps from the k-mesh to the true extrema, and the spin–orbit shift"], "caution": "Some of these results are doubtful; see the notes after them.", "electron_barrier_eV": 1.3, "hole_barrier_eV": 0.99, "hse06_band_gap_eV": 2.29, "interface_energy_J_per_m2": 0.68, "interface_energy_with_no_reservoir_J_per_m2": 1.39, "values_are": "means over the cells", "cells_without_a_result": 0, "barrier_standard_error_eV": 0.14, "barrier_standard_error_is": "from the difference between a cell's two interfaces", "chemical_potentials_against_the_elements_eV": {"Zn": -0.85, "Se": -0.85, "Ta": 0.0}, "cells": [{"contact_face": "(110)", "contact_strains_percent": [3.7, 0.3], "area_angstrom2": 80.3, "formula": "Se48Ta60Zn39", "electron_barrier_eV": 1.12, "hole_barrier_eV": 1.17, "interface_energy_J_per_m2": 0.56, "rough_electron_barriers_at_the_semiconductors_upper_and_lower_faces_from_the_field_in_its_middle_eV": [0.7, 1.55], "k_mesh": [6, 2, 1], "largest_force_eV_per_angstrom": 0.054, "relaxation_settled": true, "thickest_mixed_layer_angstrom": 0.0, "contact_atoms": 60, "contact_atoms_over_3.6_angstrom_from_the_semiconductors": 40, "structure_from_the_learned_potential": {"lattice_angstrom": [[4.007, 4.007, 0.0], [-12.022, 8.015, 0.0], [3.082, -1.727, 38.316]], "species": ["Ta", "Ta", "Ta", "Ta", "Ta", "Ta", "Ta", "Ta", "Ta", "Ta", "Ta", "Ta", "Ta", "Ta", "Ta", "Ta", "Ta", "Ta", "Ta", "Ta", "Se", "Se", "Se", "Se", "Se", "Se", "Zn", "Zn", "Zn", "Zn", "Se", "Se", "Se", "Se", "Se", "Zn", "Zn", "Zn", "Zn", "Zn", "Se", "Se", "Se", "Se", "Se", "Zn", "Zn", "Zn", "Zn", "Zn", "Se", "Se", "Se", "Se", "Se", "Zn", "Zn", "Zn", "Zn", "Zn", "Se", "Se", "Se", "Se", "Se", "Zn", "Zn", "Zn", "Zn", "Zn", "Se", "Se", "Se", "Se", "Se", "Zn", "Zn", "Zn", "Zn", "Zn", "Se", "Se", "Se", "Se", "Se", "Zn", "Zn", "Zn", "Zn", "Zn", "Se", "Se", "Se", "Se", "Se", "Zn", "Zn", "Zn", "Zn", "Zn", "Se", "Se", "Se", "Se", "Se", "Se", "Se", "Ta", "Ta", "Ta", "Ta", "Ta", "Ta", "Ta", "Ta", "Ta", "Ta", "Ta", "Ta", "Ta", "Ta", "Ta", "Ta", "Ta", "Ta", "Ta", "Ta", "Ta", "Ta", "Ta", "Ta", "Ta", "Ta", "Ta", "Ta", "Ta", "Ta", "Ta", "Ta", "Ta", "Ta", "Ta", "Ta", "Ta", "Ta", "Ta", "Ta"], "cartesian_positions_angstrom": [[-3.642, 2.486, -15.647], [1.886, 2.045, -15.635], [-6.134, 4.04, -15.609], [-2.945, 5.248, -15.621], [-1.308, 0.843, -15.63], [-5.355, 6.836, -15.578], [-10.928, 7.253, -15.597], [-4.583, 9.621, -15.556], [-0.478, 3.661, -15.595], [-7.763, 8.445, -15.55], [-1.214, 5.908, -13.496], [-8.569, 10.77, -13.421], [0.263, 1.418, -13.388], [-7.007, 6.128, -13.33], [-3.697, 7.364, -13.32], [-4.554, 4.636, -13.293], [1.12, 4.293, -13.29], [-9.357, 7.903, -13.293], [-2.055, 3.148, -13.264], [-6.193, 8.98, -13.21], [-2.782, 5.37, -11.605], [-5.482, 7.052, -11.512], [0.362, 6.221, -11.51], [-8.817, 6.208, -11.402], [-0.127, 2.898, -11.415], [-8.15, 9.363, -11.395], [-6.406, 4.558, -11.045], [2.671, 3.972, -10.934], [-2.048, 5.86, -9.17], [-6.006, 10.029, -9.076], [-6.061, 4.108, -8.638], [2.123, 3.981, -8.594], [-10.046, 8.245, -8.527], [-1.972, 3.688, -8.499], [-6.108, 7.835, -8.396], [0.101, 3.939, -7.224], [0.011, 0.055, -7.123], [-4.118, 8.047, -7.066], [-3.85, 3.981, -7.036], [-8.125, 8.084, -7.031], [0.012, 2.03, -5.646], [-8.015, 6.019, -5.652], [-8.018, 10.076, -5.628], [-0.016, 5.958, -5.705], [-4.002, 6.007, -5.687], [-6.011, 10.018, -4.25], [-2.004, 6.011, -4.25], [-6.011, 6.011, -4.25], [2.004, 2.004, -4.25], [-2.004, 2.004, -4.25], [-10.018, 8.014, -2.834], [-2.004, 8.014, -2.834], [-6.011, 8.014, -2.834], [2.004, 4.007, -2.834], [-2.004, 4.007, -2.834], [-4.007, 8.014, -1.417], [0.0, 4.007, -1.417], [-4.007, 4.007, -1.417], [-8.014, 8.014, -1.417], [0.0, 0.0, -1.417], [-8.014, 6.011, 0.0], [0.0, 6.011, 0.0], [-4.007, 6.011, 0.0], [-8.014, 10.018, 0.0], [0.0, 2.004, 0.0], [-2.004, 6.011, 1.417], [2.004, 2.004, 1.417], [-2.004, 2.004, 1.417], [-6.011, 6.011, 1.417], [-6.011, 10.018, 1.417], [-2.004, 8.014, 2.834], [2.004, 4.007, 2.834], [-2.004, 4.007, 2.834], [-6.011, 8.014, 2.834], [-10.018, 8.014, 2.834], [0.0, 4.007, 4.25], [-8.014, 8.014, 4.25], [0.0, 0.0, 4.25], [-4.007, 4.007, 4.25], [-4.007, 8.014, 4.25], [-0.029, 6.015, 5.776], [-8.014, 10.026, 5.618], [-0.03, 2.019, 5.664], [-3.987, 5.978, 5.748], [-7.993, 6.005, 5.625], [-6.002, 9.969, 6.98], [2.012, 2.119, 7.002], [-6.058, 6.118, 7.077], [-1.972, 1.86, 7.133], [-2.023, 5.961, 7.226], [-9.97, 8.052, 8.31], [-5.86, 8.073, 8.449], [1.941, 3.946, 8.574], [-2.258, 8.084, 8.617], [-1.865, 3.855, 8.734], [-4.091, 3.949, 9.433], [-7.921, 8.277, 9.54], [-11.955, 7.97, 9.632], [-2.756, 8.378, 11.076], [-1.536, 3.598, 11.265], [-7.762, 10.116, 11.416], [-0.854, 6.202, 11.569], [-8.382, 7.002, 11.598], [-3.974, 5.133, 11.709], [-5.225, 7.976, 11.687], [0.828, 1.335, 11.741], [1.763, 4.423, 11.865], [-10.268, 7.235, 13.368], [-7.065, 8.345, 13.407], [-9.422, 10.076, 13.455], [-5.457, 3.898, 13.515], [-3.038, 2.314, 13.512], [-7.855, 5.362, 13.477], [-2.191, 5.08, 13.544], [0.148, 3.496, 13.581], [-4.651, 6.613, 13.733], [-0.638, 0.775, 13.754], [-8.657, 7.731, 15.714], [-7.822, 10.544, 15.753], [-5.462, 8.915, 15.754], [-0.632, 5.723, 15.832], [-3.858, 4.509, 15.839], [-1.443, 2.92, 15.866], [-6.316, 6.105, 15.835], [1.028, 1.336, 15.857], [-3.03, 7.318, 15.878], [1.731, 4.117, 15.887], [-7.868, 5.511, 18.097], [-4.665, 6.712, 18.135], [-10.239, 7.129, 18.063], [-7.052, 8.332, 18.064], [-0.624, 0.72, 18.132], [-9.426, 9.939, 18.102], [-3.055, 2.318, 18.138], [0.171, 3.522, 18.145], [-5.462, 3.912, 18.149], [-2.253, 5.11, 18.138], [-5.449, 8.925, 20.392], [-6.255, 6.114, 20.416], [-7.831, 10.536, 20.387], [-8.64, 7.728, 20.374], [1.779, 4.13, 20.415], [0.993, 1.327, 20.41], [-0.658, 5.716, 20.436], [-1.444, 2.919, 20.425], [-3.071, 7.308, 20.445], [-3.865, 4.505, 20.452]]}, "structure_relaxed_in_r2scan": {"lattice_angstrom": [[4.007, 4.007, 0.0], [-12.022, 8.015, 0.0], [3.097, -1.7, 38.333]], "species": ["Ta", "Ta", "Ta", "Ta", "Ta", "Ta", "Ta", "Ta", "Ta", "Ta", "Ta", "Ta", "Ta", "Ta", "Ta", "Ta", "Ta", "Ta", "Ta", "Ta", "Se", "Se", "Se", "Se", "Se", "Se", "Zn", "Zn", "Zn", "Zn", "Se", "Se", "Se", "Se", "Se", "Zn", "Zn", "Zn", "Zn", "Zn", "Se", "Se", "Se", "Se", "Se", "Zn", "Zn", "Zn", "Zn", "Zn", "Se", "Se", "Se", "Se", "Se", "Zn", "Zn", "Zn", "Zn", "Zn", "Se", "Se", "Se", "Se", "Se", "Zn", "Zn", "Zn", "Zn", "Zn", "Se", "Se", "Se", "Se", "Se", "Zn", "Zn", "Zn", "Zn", "Zn", "Se", "Se", "Se", "Se", "Se", "Zn", "Zn", "Zn", "Zn", "Zn", "Se", "Se", "Se", "Se", "Se", "Zn", "Zn", "Zn", "Zn", "Zn", "Se", "Se", "Se", "Se", "Se", "Se", "Se", "Ta", "Ta", "Ta", "Ta", "Ta", "Ta", "Ta", "Ta", "Ta", "Ta", "Ta", "Ta", "Ta", "Ta", "Ta", "Ta", "Ta", "Ta", "Ta", "Ta", "Ta", "Ta", "Ta", "Ta", "Ta", "Ta", "Ta", "Ta", "Ta", "Ta", "Ta", "Ta", "Ta", "Ta", "Ta", "Ta", "Ta", "Ta", "Ta", "Ta"], "cartesian_positions_angstrom": [[-3.67, 2.466, -15.662], [1.87, 2.036, -15.63], [-6.133, 4.06, -15.649], [-2.929, 5.263, -15.663], [-1.327, 0.806, -15.63], [-5.376, 6.854, -15.64], [-10.956, 7.269, -15.63], [-4.59, 9.642, -15.609], [-0.511, 3.639, -15.602], [-7.774, 8.442, -15.573], [-1.23, 5.914, -13.461], [-8.568, 10.761, -13.373], [0.21, 1.396, -13.339], [-7.047, 6.157, -13.36], [-3.683, 7.378, -13.366], [-4.617, 4.659, -13.332], [1.098, 4.264, -13.284], [-9.394, 7.899, -13.283], [-2.053, 3.137, -13.276], [-6.233, 9.007, -13.259], [-2.822, 5.31, -11.609], [-5.471, 7.042, -11.542], [0.376, 6.175, -11.478], [-8.82, 6.161, -11.409], [-0.106, 2.885, -11.362], [-8.216, 9.321, -11.363], [-6.463, 4.552, -11.068], [2.743, 4.053, -10.948], [-1.995, 5.856, -9.167], [-6.034, 10.051, -9.025], [-6.06, 4.119, -8.688], [2.135, 3.998, -8.611], [-10.044, 8.271, -8.501], [-1.954, 3.682, -8.472], [-6.112, 7.841, -8.398], [0.119, 3.945, -7.212], [0.002, 0.06, -7.112], [-4.107, 8.046, -7.091], [-3.807, 3.988, -6.993], [-8.116, 8.08, -7.014], [0.015, 2.035, -5.638], [-8.013, 6.01, -5.649], [-8.017, 10.081, -5.624], [-0.012, 5.96, -5.69], [-4.0, 6.023, -5.68], [-6.011, 10.018, -4.25], [-2.004, 6.011, -4.25], [-6.011, 6.011, -4.25], [2.004, 2.004, -4.25], [-2.004, 2.004, -4.25], [-10.018, 8.014, -2.834], [-2.004, 8.014, -2.834], [-6.011, 8.014, -2.834], [2.004, 4.007, -2.834], [-2.004, 4.007, -2.834], [-4.007, 8.014, -1.417], [0.0, 4.007, -1.417], [-4.007, 4.007, -1.417], [-8.014, 8.014, -1.417], [0.0, 0.0, -1.417], [-8.014, 6.011, 0.0], [0.0, 6.011, 0.0], [-4.007, 6.011, 0.0], [-8.014, 10.018, 0.0], [0.0, 2.004, 0.0], [-2.004, 6.011, 1.417], [2.004, 2.004, 1.417], [-2.004, 2.004, 1.417], [-6.011, 6.011, 1.417], [-6.011, 10.018, 1.417], [-2.004, 8.014, 2.834], [2.004, 4.007, 2.834], [-2.004, 4.007, 2.834], [-6.011, 8.014, 2.834], [-10.018, 8.014, 2.834], [0.0, 4.007, 4.25], [-8.014, 8.014, 4.25], [0.0, 0.0, 4.25], [-4.007, 4.007, 4.25], [-4.007, 8.014, 4.25], [-0.028, 6.016, 5.764], [-8.014, 10.024, 5.608], [-0.03, 2.017, 5.647], [-3.992, 5.977, 5.745], [-7.998, 6.003, 5.619], [-6.008, 9.963, 6.978], [2.008, 2.107, 6.985], [-6.068, 6.099, 7.083], [-1.972, 1.868, 7.123], [-2.019, 5.963, 7.224], [-9.977, 8.044, 8.313], [-5.881, 8.065, 8.432], [1.948, 3.939, 8.535], [-2.278, 8.079, 8.648], [-1.829, 3.846, 8.734], [-4.07, 3.99, 9.357], [-7.932, 8.256, 9.562], [-11.971, 7.961, 9.634], [-2.728, 8.364, 11.14], [-1.568, 3.523, 11.289], [-7.754, 10.123, 11.447], [-0.824, 6.181, 11.588], [-8.382, 6.982, 11.625], [-3.952, 5.129, 11.662], [-5.232, 7.966, 11.657], [0.856, 1.329, 11.745], [1.741, 4.407, 11.825], [-10.258, 7.241, 13.402], [-7.059, 8.339, 13.428], [-9.403, 10.056, 13.493], [-5.424, 3.908, 13.517], [-2.992, 2.3, 13.549], [-7.853, 5.336, 13.502], [-2.184, 5.079, 13.537], [0.134, 3.485, 13.596], [-4.634, 6.606, 13.676], [-0.648, 0.769, 13.729], [-8.65, 7.732, 15.741], [-7.823, 10.552, 15.781], [-5.46, 8.905, 15.788], [-0.618, 5.748, 15.877], [-3.855, 4.521, 15.858], [-1.43, 2.942, 15.894], [-6.319, 6.088, 15.834], [1.007, 1.331, 15.901], [-3.031, 7.314, 15.86], [1.769, 4.127, 15.932], [-7.853, 5.514, 18.091], [-4.683, 6.724, 18.13], [-10.243, 7.124, 18.077], [-7.068, 8.328, 18.073], [-0.613, 0.72, 18.158], [-9.418, 9.938, 18.12], [-3.025, 2.36, 18.14], [0.178, 3.545, 18.154], [-5.477, 3.93, 18.123], [-2.26, 5.143, 18.128], [-5.437, 8.936, 20.408], [-6.272, 6.13, 20.441], [-7.826, 10.536, 20.433], [-8.637, 7.734, 20.404], [1.793, 4.159, 20.43], [0.988, 1.328, 20.438], [-0.642, 5.767, 20.425], [-1.446, 2.958, 20.43], [-3.078, 7.322, 20.45], [-3.87, 4.54, 20.438]]}}, {"contact_face": "(110)", "contact_strains_percent": [5.0, -1.0], "area_angstrom2": 48.2, "formula": "Se27Ta36Zn23", "electron_barrier_eV": 1.45, "hole_barrier_eV": 0.84, "interface_energy_J_per_m2": 0.56, "rough_electron_barriers_at_the_semiconductors_upper_and_lower_faces_from_the_field_in_its_middle_eV": [1.31, 1.58], "k_mesh": [6, 4, 1], "largest_force_eV_per_angstrom": 0.06, "relaxation_settled": true, "thickest_mixed_layer_angstrom": 0.0, "contact_atoms": 36, "contact_atoms_over_3.6_angstrom_from_the_semiconductors": 24, "structure_from_the_learned_potential": {"lattice_angstrom": [[4.007, 4.007, 0.0], [-8.015, 4.007, 0.0], [4.195, -1.68, 37.755]], "species": ["Ta", "Ta", "Ta", "Ta", "Ta", "Ta", "Ta", "Ta", "Ta", "Ta", "Ta", "Ta", "Se", "Se", "Se", "Zn", "Zn", "Se", "Se", "Se", "Zn", "Zn", "Zn", "Se", "Se", "Se", "Zn", "Zn", "Zn", "Se", "Se", "Se", "Zn", "Zn", "Zn", "Se", "Se", "Se", "Zn", "Zn", "Zn", "Se", "Se", "Se", "Zn", "Zn", "Zn", "Se", "Se", "Se", "Zn", "Zn", "Zn", "Se", "Se", "Se", "Zn", "Zn", "Zn", "Se", "Se", "Se", "Ta", "Ta", "Ta", "Ta", "Ta", "Ta", "Ta", "Ta", "Ta", "Ta", "Ta", "Ta", "Ta", "Ta", "Ta", "Ta", "Ta", "Ta", "Ta", "Ta", "Ta", "Ta", "Ta", "Ta"], "cartesian_positions_angstrom": [[1.307, 3.373, -15.523], [-3.397, 2.696, -15.502], [-4.051, 6.075, -15.474], [-0.708, 1.416, -15.476], [-1.397, 4.728, -15.459], [-6.052, 4.061, -15.435], [0.952, 4.99, -13.358], [-1.092, 3.049, -13.24], [-3.758, 4.334, -13.231], [1.739, 1.855, -13.215], [-1.809, 6.322, -13.195], [3.687, 3.83, -13.196], [-3.798, 2.442, -11.398], [-4.085, 6.062, -11.367], [-0.068, 1.68, -11.253], [-5.998, 5.919, -9.614], [-2.051, 2.082, -9.511], [-5.988, 3.842, -8.56], [-1.986, 4.194, -8.555], [1.976, 3.982, -8.418], [-3.995, 4.018, -7.152], [-7.897, 3.998, -7.082], [-0.117, 4.009, -7.036], [-4.009, 6.003, -5.667], [-0.003, 1.989, -5.658], [0.004, 6.033, -5.661], [-2.004, 2.004, -4.25], [-2.004, 6.011, -4.25], [2.004, 2.004, -4.25], [-2.004, 4.007, -2.834], [-6.011, 4.007, -2.834], [2.004, 4.007, -2.834], [0.0, 0.0, -1.417], [0.0, 4.007, -1.417], [-4.007, 4.007, -1.417], [0.0, 2.004, 0.0], [0.0, 6.011, 0.0], [-4.007, 6.011, 0.0], [-2.004, 6.011, 1.417], [2.004, 2.004, 1.417], [-2.004, 2.004, 1.417], [-6.011, 4.007, 2.834], [2.004, 4.007, 2.834], [-2.004, 4.007, 2.834], [0.0, 4.007, 4.25], [-4.007, 4.007, 4.25], [-8.014, 4.007, 4.25], [-0.007, 6.02, 5.67], [-4.086, 5.995, 5.695], [0.019, 2.009, 5.652], [-2.051, 5.883, 7.025], [-1.984, 2.036, 7.079], [1.911, 2.081, 7.198], [2.301, 4.084, 8.473], [-1.719, 3.997, 8.504], [-6.163, 3.93, 8.494], [-3.917, 3.909, 9.138], [1.931, 4.424, 10.765], [-6.626, 3.709, 10.904], [-4.189, 5.615, 11.101], [-0.173, 6.065, 11.165], [0.07, 2.464, 11.209], [-4.505, 3.81, 13.033], [-1.923, 2.338, 13.03], [2.785, 3.026, 13.059], [-2.423, 5.785, 13.058], [0.136, 4.318, 13.067], [0.762, 1.016, 13.223], [-2.198, 4.046, 15.32], [2.468, 4.718, 15.325], [-0.189, 6.057, 15.334], [-4.866, 5.398, 15.332], [-2.852, 7.362, 15.372], [0.458, 2.713, 15.379], [0.806, 1.042, 17.668], [-4.529, 3.718, 17.644], [-1.869, 2.379, 17.646], [2.812, 3.044, 17.654], [-2.52, 5.711, 17.642], [0.143, 4.381, 17.654], [-2.865, 7.384, 19.938], [-0.181, 6.061, 19.958], [2.473, 4.716, 19.976], [-4.87, 5.38, 19.955], [-2.18, 4.044, 19.965], [0.473, 2.71, 19.963]]}, "structure_relaxed_in_r2scan": {"lattice_angstrom": [[4.007, 4.007, 0.0], [-8.015, 4.007, 0.0], [4.19, -1.704, 37.77]], "species": ["Ta", "Ta", "Ta", "Ta", "Ta", "Ta", "Ta", "Ta", "Ta", "Ta", "Ta", "Ta", "Se", "Se", "Se", "Zn", "Zn", "Se", "Se", "Se", "Zn", "Zn", "Zn", "Se", "Se", "Se", "Zn", "Zn", "Zn", "Se", "Se", "Se", "Zn", "Zn", "Zn", "Se", "Se", "Se", "Zn", "Zn", "Zn", "Se", "Se", "Se", "Zn", "Zn", "Zn", "Se", "Se", "Se", "Zn", "Zn", "Zn", "Se", "Se", "Se", "Zn", "Zn", "Zn", "Se", "Se", "Se", "Ta", "Ta", "Ta", "Ta", "Ta", "Ta", "Ta", "Ta", "Ta", "Ta", "Ta", "Ta", "Ta", "Ta", "Ta", "Ta", "Ta", "Ta", "Ta", "Ta", "Ta", "Ta", "Ta", "Ta"], "cartesian_positions_angstrom": [[1.287, 3.385, -15.589], [-3.414, 2.707, -15.542], [-4.072, 6.089, -15.506], [-0.735, 1.417, -15.503], [-1.421, 4.73, -15.484], [-6.069, 4.073, -15.446], [0.937, 4.947, -13.413], [-1.162, 3.017, -13.196], [-3.773, 4.385, -13.268], [1.7, 1.897, -13.22], [-1.8, 6.328, -13.254], [3.67, 3.845, -13.214], [-3.633, 2.498, -11.472], [-4.149, 6.072, -11.364], [-0.038, 1.649, -11.242], [-5.985, 5.915, -9.586], [-2.021, 2.076, -9.454], [-5.983, 3.811, -8.576], [-1.978, 4.215, -8.555], [1.976, 3.973, -8.386], [-3.995, 4.018, -7.154], [-7.873, 3.989, -7.069], [-0.135, 4.014, -7.009], [-4.005, 5.996, -5.664], [-0.001, 1.986, -5.658], [0.005, 6.042, -5.657], [-2.004, 2.004, -4.25], [-2.004, 6.011, -4.25], [2.004, 2.004, -4.25], [-2.004, 4.007, -2.834], [-6.011, 4.007, -2.834], [2.004, 4.007, -2.834], [0.0, 0.0, -1.417], [0.0, 4.007, -1.417], [-4.007, 4.007, -1.417], [0.0, 2.004, 0.0], [0.0, 6.011, 0.0], [-4.007, 6.011, 0.0], [-2.004, 6.011, 1.417], [2.004, 2.004, 1.417], [-2.004, 2.004, 1.417], [-6.011, 4.007, 2.834], [2.004, 4.007, 2.834], [-2.004, 4.007, 2.834], [0.0, 4.007, 4.25], [-4.007, 4.007, 4.25], [-8.014, 4.007, 4.25], [0.015, 6.022, 5.669], [-4.078, 5.998, 5.692], [0.022, 2.012, 5.653], [-2.033, 5.884, 7.005], [-1.969, 2.041, 7.092], [1.921, 2.112, 7.192], [2.272, 4.105, 8.508], [-1.705, 4.011, 8.511], [-6.192, 3.941, 8.486], [-3.926, 3.964, 9.018], [2.056, 4.468, 10.83], [-6.537, 3.664, 10.901], [-4.199, 5.614, 11.112], [-0.144, 6.06, 11.171], [0.169, 2.472, 11.235], [-4.501, 3.791, 13.062], [-1.92, 2.322, 13.047], [2.74, 2.988, 13.071], [-2.434, 5.794, 13.055], [0.113, 4.337, 13.104], [0.719, 0.946, 13.219], [-2.215, 4.032, 15.321], [2.451, 4.681, 15.35], [-0.211, 6.044, 15.351], [-4.89, 5.377, 15.354], [-2.873, 7.353, 15.406], [0.429, 2.692, 15.392], [0.778, 1.021, 17.67], [-4.553, 3.703, 17.643], [-1.888, 2.368, 17.662], [2.774, 3.037, 17.656], [-2.542, 5.702, 17.642], [0.13, 4.37, 17.657], [-2.877, 7.368, 19.933], [-0.197, 6.04, 19.961], [2.448, 4.702, 19.964], [-4.903, 5.389, 19.972], [-2.207, 4.033, 19.976], [0.448, 2.708, 19.962]]}}, {"contact_face": "(211)", "contact_strains_percent": [1.1, -1.0], "area_angstrom2": 80.3, "formula": "Se48Ta58Zn39", "electron_barrier_eV": 1.38, "hole_barrier_eV": 0.91, "interface_energy_J_per_m2": 0.9, "rough_electron_barriers_at_the_semiconductors_upper_and_lower_faces_from_the_field_in_its_middle_eV": [1.08, 1.68], "k_mesh": [6, 2, 1], "largest_force_eV_per_angstrom": 0.084, "relaxation_settled": true, "thickest_mixed_layer_angstrom": 0.5, "contact_atoms": 58, "contact_atoms_over_3.6_angstrom_from_the_semiconductors": 34, "structure_from_the_learned_potential": {"lattice_angstrom": [[4.007, 4.007, 0.0], [-12.022, 8.015, 0.0], [-5.461, 0.931, 38.669]], "species": ["Ta", "Ta", "Ta", "Ta", "Ta", "Ta", "Ta", "Ta", "Ta", "Ta", "Ta", "Ta", "Ta", "Ta", "Ta", "Ta", "Ta", "Ta", "Se", "Se", "Zn", "Se", "Se", "Se", "Se", "Zn", "Zn", "Zn", "Se", "Se", "Se", "Se", "Se", "Zn", "Zn", "Zn", "Zn", "Zn", "Se", "Se", "Se", "Se", "Se", "Zn", "Zn", "Zn", "Zn", "Zn", "Se", "Se", "Se", "Se", "Se", "Zn", "Zn", "Zn", "Zn", "Zn", "Se", "Se", "Se", "Se", "Se", "Zn", "Zn", "Zn", "Zn", "Zn", "Se", "Se", "Se", "Se", "Se", "Zn", "Zn", "Zn", "Zn", "Zn", "Se", "Se", "Se", "Se", "Se", "Zn", "Zn", "Zn", "Zn", "Zn", "Se", "Se", "Se", "Se", "Se", "Zn", "Zn", "Zn", "Zn", "Se", "Se", "Se", "Se", "Se", "Zn", "Se", "Ta", "Ta", "Ta", "Ta", "Se", "Ta", "Ta", "Ta", "Ta", "Ta", "Ta", "Ta", "Ta", "Ta", "Ta", "Ta", "Ta", "Ta", "Ta", "Ta", "Ta", "Ta", "Ta", "Ta", "Ta", "Ta", "Ta", "Ta", "Ta", "Ta", "Ta", "Ta", "Ta", "Ta", "Ta", "Ta", "Ta", "Ta", "Ta", "Ta", "Ta"], "cartesian_positions_angstrom": [[-1.804, 3.021, -16.065], [0.221, 4.999, -16.072], [-5.108, 6.388, -16.002], [-3.134, 8.4, -15.995], [-10.423, 7.767, -15.895], [-8.433, 9.792, -15.889], [-4.851, 3.224, -14.962], [0.522, 2.072, -14.708], [-2.815, 5.272, -14.822], [2.404, 4.089, -14.634], [-6.133, 8.785, -14.506], [-8.046, 6.716, -14.503], [-5.598, 5.395, -13.436], [-9.144, 9.107, -13.32], [-3.724, 7.589, -13.413], [-0.498, 4.378, -13.4], [-7.33, 11.265, -13.258], [-2.67, 2.509, -13.314], [-0.477, 1.48, -12.412], [-6.12, 7.477, -12.242], [-1.364, 6.924, -12.3], [-9.196, 6.561, -12.176], [-3.222, 5.101, -12.165], [-8.365, 10.1, -11.09], [0.206, 5.499, -11.128], [-6.293, 9.933, -9.677], [-1.677, 5.969, -9.205], [-9.939, 10.12, -9.232], [-5.956, 4.185, -8.661], [-5.97, 7.879, -8.611], [-1.99, 3.792, -8.532], [1.951, 4.24, -8.425], [-10.06, 7.946, -8.372], [-3.944, 8.017, -7.207], [-4.0, 4.055, -7.147], [-7.857, 7.959, -7.087], [-0.067, 4.024, -7.046], [3.882, 4.005, -6.98], [0.003, 2.013, -5.621], [-8.004, 5.975, -5.678], [-8.016, 9.971, -5.656], [-0.014, 6.054, -5.65], [-4.003, 6.042, -5.689], [-6.011, 10.018, -4.25], [-2.004, 6.011, -4.25], [-6.011, 6.011, -4.25], [2.004, 2.004, -4.25], [-2.004, 2.004, -4.25], [-10.018, 8.014, -2.834], [-2.004, 8.014, -2.834], [-6.011, 8.014, -2.834], [2.004, 4.007, -2.834], [-2.004, 4.007, -2.834], [-4.007, 8.014, -1.417], [0.0, 4.007, -1.417], [-4.007, 4.007, -1.417], [-8.014, 8.014, -1.417], [0.0, 0.0, -1.417], [-8.014, 6.011, 0.0], [0.0, 6.011, 0.0], [-4.007, 6.011, 0.0], [-8.014, 10.018, 0.0], [0.0, 2.004, 0.0], [-2.004, 6.011, 1.417], [2.004, 2.004, 1.417], [-2.004, 2.004, 1.417], [-6.011, 6.011, 1.417], [-6.011, 10.018, 1.417], [-2.004, 8.014, 2.834], [2.004, 4.007, 2.834], [-2.004, 4.007, 2.834], [-6.011, 8.014, 2.834], [-10.018, 8.014, 2.834], [0.0, 4.007, 4.25], [-8.014, 8.014, 4.25], [0.0, 0.0, 4.25], [-4.007, 4.007, 4.25], [-4.007, 8.014, 4.25], [-0.008, 6.014, 5.74], [-8.048, 10.016, 5.615], [-0.092, 2.032, 5.669], [-3.95, 5.987, 5.712], [-7.97, 6.0, 5.644], [1.951, 2.056, 7.025], [-6.02, 10.029, 6.99], [-5.979, 6.108, 7.07], [-1.982, 5.926, 7.172], [-2.036, 1.903, 7.189], [-10.249, 8.033, 8.318], [-5.956, 4.014, 8.524], [-5.811, 8.073, 8.478], [2.177, 3.95, 8.568], [-1.935, 3.982, 8.818], [-8.055, 7.948, 8.938], [0.27, 3.635, 9.881], [-4.022, 4.1, 9.996], [-2.965, 8.396, 10.691], [-8.326, 6.391, 10.936], [0.424, 1.451, 11.066], [-7.962, 9.935, 12.017], [-4.832, 7.256, 12.061], [1.086, 5.118, 12.242], [-9.846, 8.184, 12.291], [-5.087, 4.055, 12.234], [-5.498, 9.434, 13.162], [3.348, 4.397, 13.239], [-7.35, 7.258, 13.222], [1.181, 2.523, 13.34], [-2.192, 5.394, 13.643], [-3.17, 8.026, 14.264], [-5.116, 5.916, 14.291], [-1.85, 2.641, 14.526], [-8.439, 9.502, 14.596], [0.131, 4.669, 14.599], [-10.423, 7.518, 14.774], [-6.108, 8.397, 15.774], [-8.089, 6.367, 15.784], [2.519, 3.712, 15.918], [0.465, 1.739, 15.93], [-0.936, 6.936, 15.845], [-2.942, 4.876, 15.991], [-0.57, 3.978, 17.29], [-3.831, 7.329, 17.073], [-7.183, 10.7, 17.316], [-2.588, 1.991, 17.234], [-5.823, 5.298, 17.089], [-9.177, 8.716, 17.283], [-1.575, 6.293, 18.559], [-4.812, 9.678, 18.496], [-0.232, 1.015, 18.653], [-3.585, 4.278, 18.621], [-6.811, 7.667, 18.495], [1.782, 3.015, 18.67], [-6.535, 4.64, 19.841], [-9.913, 8.015, 19.957], [-1.221, 3.312, 20.027], [-4.529, 6.648, 19.86], [-7.907, 10.012, 19.95], [0.779, 5.318, 20.005], [-7.537, 6.987, 21.183], [1.112, 2.346, 21.395], [-2.213, 5.661, 21.301], [-5.527, 9.003, 21.145], [3.12, 4.352, 21.392], [-4.213, 3.652, 21.289]]}, "structure_relaxed_in_r2scan": {"lattice_angstrom": [[4.007, 4.007, 0.0], [-12.022, 8.015, 0.0], [-5.416, 0.919, 38.775]], "species": ["Ta", "Ta", "Ta", "Ta", "Ta", "Ta", "Ta", "Ta", "Ta", "Ta", "Ta", "Ta", "Ta", "Ta", "Ta", "Ta", "Ta", "Ta", "Se", "Se", "Zn", "Se", "Se", "Se", "Se", "Zn", "Zn", "Zn", "Se", "Se", "Se", "Se", "Se", "Zn", "Zn", "Zn", "Zn", "Zn", "Se", "Se", "Se", "Se", "Se", "Zn", "Zn", "Zn", "Zn", "Zn", "Se", "Se", "Se", "Se", "Se", "Zn", "Zn", "Zn", "Zn", "Zn", "Se", "Se", "Se", "Se", "Se", "Zn", "Zn", "Zn", "Zn", "Zn", "Se", "Se", "Se", "Se", "Se", "Zn", "Zn", "Zn", "Zn", "Zn", "Se", "Se", "Se", "Se", "Se", "Zn", "Zn", "Zn", "Zn", "Zn", "Se", "Se", "Se", "Se", "Se", "Zn", "Zn", "Zn", "Zn", "Se", "Se", "Se", "Se", "Se", "Zn", "Se", "Ta", "Ta", "Ta", "Ta", "Se", "Ta", "Ta", "Ta", "Ta", "Ta", "Ta", "Ta", "Ta", "Ta", "Ta", "Ta", "Ta", "Ta", "Ta", "Ta", "Ta", "Ta", "Ta", "Ta", "Ta", "Ta", "Ta", "Ta", "Ta", "Ta", "Ta", "Ta", "Ta", "Ta", "Ta", "Ta", "Ta", "Ta", "Ta", "Ta", "Ta"], "cartesian_positions_angstrom": [[-1.762, 3.08, -16.133], [0.254, 5.06, -16.149], [-5.075, 6.401, -16.058], [-3.091, 8.419, -16.037], [-10.432, 7.761, -15.973], [-8.436, 9.774, -15.956], [-4.763, 3.277, -14.941], [0.534, 2.115, -14.822], [-2.729, 5.343, -14.862], [2.469, 4.112, -14.7], [-6.084, 8.788, -14.586], [-8.03, 6.736, -14.568], [-5.606, 5.383, -13.459], [-9.223, 9.108, -13.35], [-3.716, 7.561, -13.397], [-0.421, 4.414, -13.428], [-7.321, 11.179, -13.316], [-2.559, 2.422, -13.37], [-0.315, 1.414, -12.457], [-6.192, 7.467, -12.316], [-1.351, 6.954, -12.211], [-9.193, 6.5, -12.221], [-3.211, 5.016, -12.256], [-8.377, 10.088, -11.119], [0.273, 5.513, -11.154], [-6.319, 9.922, -9.68], [-1.707, 5.985, -9.108], [-9.962, 10.114, -9.257], [-5.97, 4.208, -8.651], [-5.972, 7.863, -8.616], [-1.99, 3.788, -8.541], [1.947, 4.231, -8.418], [-10.065, 7.939, -8.385], [-3.962, 8.03, -7.193], [-3.998, 4.058, -7.133], [-7.854, 7.96, -7.087], [-0.063, 4.018, -7.038], [3.877, 3.996, -6.977], [0.002, 2.01, -5.624], [-8.007, 5.982, -5.672], [-8.017, 9.967, -5.656], [-0.015, 6.054, -5.653], [-4.003, 6.048, -5.687], [-6.011, 10.018, -4.25], [-2.004, 6.011, -4.25], [-6.011, 6.011, -4.25], [2.004, 2.004, -4.25], [-2.004, 2.004, -4.25], [-10.018, 8.014, -2.834], [-2.004, 8.014, -2.834], [-6.011, 8.014, -2.834], [2.004, 4.007, -2.834], [-2.004, 4.007, -2.834], [-4.007, 8.014, -1.417], [0.0, 4.007, -1.417], [-4.007, 4.007, -1.417], [-8.014, 8.014, -1.417], [0.0, 0.0, -1.417], [-8.014, 6.011, 0.0], [0.0, 6.011, 0.0], [-4.007, 6.011, 0.0], [-8.014, 10.018, 0.0], [0.0, 2.004, 0.0], [-2.004, 6.011, 1.417], [2.004, 2.004, 1.417], [-2.004, 2.004, 1.417], [-6.011, 6.011, 1.417], [-6.011, 10.018, 1.417], [-2.004, 8.014, 2.834], [2.004, 4.007, 2.834], [-2.004, 4.007, 2.834], [-6.011, 8.014, 2.834], [-10.018, 8.014, 2.834], [0.0, 4.007, 4.25], [-8.014, 8.014, 4.25], [0.0, 0.0, 4.25], [-4.007, 4.007, 4.25], [-4.007, 8.014, 4.25], [-0.016, 6.015, 5.734], [-8.056, 10.014, 5.621], [-0.096, 2.033, 5.665], [-3.954, 5.992, 5.696], [-7.968, 6.003, 5.643], [1.934, 2.064, 7.03], [-6.024, 10.028, 6.977], [-5.969, 6.112, 7.057], [-1.994, 5.932, 7.162], [-2.045, 1.894, 7.179], [-10.263, 8.028, 8.322], [-5.967, 4.032, 8.522], [-5.795, 8.075, 8.477], [2.165, 3.952, 8.566], [-1.968, 4.002, 8.79], [-8.049, 7.943, 8.839], [0.228, 3.665, 9.867], [-4.035, 4.084, 9.993], [-2.936, 8.456, 10.706], [-8.336, 6.425, 10.944], [0.364, 1.505, 11.054], [-7.676, 10.287, 12.283], [-4.772, 7.173, 12.045], [0.941, 5.082, 12.214], [-9.767, 8.296, 12.21], [-5.119, 4.003, 12.243], [-5.407, 9.304, 13.185], [3.196, 4.49, 13.275], [-7.344, 7.188, 13.243], [1.08, 2.492, 13.353], [-2.219, 5.354, 13.68], [-3.096, 7.984, 14.337], [-5.078, 5.896, 14.339], [-1.866, 2.66, 14.636], [-8.51, 9.43, 14.609], [0.142, 4.668, 14.673], [-10.51, 7.448, 14.639], [-6.122, 8.363, 15.812], [-8.131, 6.367, 15.827], [2.502, 3.666, 15.973], [0.479, 1.659, 15.991], [-0.908, 6.916, 15.941], [-2.928, 4.875, 16.074], [-0.53, 3.936, 17.383], [-3.818, 7.308, 17.131], [-7.172, 10.674, 17.297], [-2.558, 1.94, 17.335], [-5.812, 5.294, 17.109], [-9.174, 8.686, 17.271], [-1.531, 6.271, 18.637], [-4.795, 9.654, 18.491], [-0.19, 0.976, 18.687], [-3.548, 4.266, 18.679], [-6.808, 7.657, 18.506], [1.819, 2.976, 18.698], [-6.491, 4.662, 19.895], [-9.843, 8.025, 19.998], [-1.17, 3.284, 20.104], [-4.496, 6.664, 19.915], [-7.839, 10.021, 20.011], [0.834, 5.3, 20.07], [-7.487, 7.019, 21.238], [1.178, 2.343, 21.462], [-2.156, 5.68, 21.328], [-5.467, 9.013, 21.204], [3.19, 4.339, 21.466], [-4.154, 3.663, 21.328]]}}, {"contact_face": "(100)", "contact_strains_percent": [-4.1, -4.1], "area_angstrom2": 80.3, "formula": "Se48Ta63Zn39", "electron_barrier_eV": 1.24, "hole_barrier_eV": 1.06, "interface_energy_J_per_m2": 0.69, "rough_electron_barriers_at_the_semiconductors_upper_and_lower_faces_from_the_field_in_its_middle_eV": [1.35, 1.12], "k_mesh": [4, 4, 1], "largest_force_eV_per_angstrom": 0.108, "relaxation_settled": true, "thickest_mixed_layer_angstrom": 0.5, "contact_atoms": 63, "contact_atoms_over_3.6_angstrom_from_the_semiconductors": 36, "structure_from_the_learned_potential": {"lattice_angstrom": [[4.007, 8.015, 0.0], [-8.015, 4.007, 0.0], [3.095, -3.559, 38.515]], "species": ["Ta", "Ta", "Ta", "Ta", "Ta", "Ta", "Ta", "Ta", "Se", "Ta", "Ta", "Ta", "Ta", "Ta", "Ta", "Ta", "Se", "Se", "Se", "Se", "Zn", "Se", "Se", "Zn", "Zn", "Zn", "Zn", "Se", "Se", "Se", "Se", "Se", "Zn", "Zn", "Zn", "Zn", "Zn", "Se", "Se", "Se", "Se", "Se", "Zn", "Zn", "Zn", "Zn", "Zn", "Se", "Se", "Se", "Se", "Se", "Zn", "Zn", "Zn", "Zn", "Zn", "Se", "Se", "Se", "Se", "Se", "Zn", "Zn", "Zn", "Zn", "Zn", "Se", "Se", "Se", "Se", "Se", "Zn", "Zn", "Zn", "Zn", "Zn", "Se", "Se", "Se", "Se", "Se", "Zn", "Zn", "Zn", "Zn", "Zn", "Se", "Se", "Se", "Se", "Se", "Zn", "Zn", "Zn", "Se", "Zn", "Se", "Se", "Se", "Se", "Se", "Ta", "Ta", "Ta", "Ta", "Ta", "Ta", "Ta", "Ta", "Ta", "Ta", "Ta", "Ta", "Ta", "Ta", "Ta", "Ta", "Ta", "Ta", "Ta", "Ta", "Ta", "Ta", "Ta", "Ta", "Ta", "Ta", "Ta", "Ta", "Ta", "Ta", "Ta", "Ta", "Ta", "Ta", "Ta", "Ta", "Ta", "Ta", "Ta", "Ta", "Ta", "Ta", "Ta", "Ta", "Ta", "Ta", "Ta", "Ta"], "cartesian_positions_angstrom": [[-4.643, 5.612, -15.253], [-3.593, 2.414, -15.239], [-5.647, 8.552, -15.121], [1.36, 7.515, -15.048], [-0.681, 3.57, -15.001], [-1.676, 6.462, -14.98], [-7.63, 4.522, -14.959], [-2.62, 9.507, -14.908], [-5.411, 3.595, -13.95], [-6.665, 6.704, -13.397], [-3.776, 7.338, -13.36], [-1.754, 1.549, -13.354], [-2.971, 4.371, -13.27], [-4.77, 10.445, -13.248], [0.413, 5.634, -13.21], [-0.634, 8.382, -13.217], [0.253, 0.562, -12.109], [-0.746, 3.662, -12.066], [-2.798, 9.286, -12.048], [-3.562, 2.2, -11.592], [-5.596, 8.508, -11.364], [-3.915, 5.817, -11.232], [-0.389, 6.884, -11.107], [2.048, 6.938, -10.75], [-2.143, 6.175, -9.561], [-5.704, 5.828, -9.464], [-2.383, 2.056, -9.515], [-5.974, 8.061, -8.733], [-5.988, 3.722, -8.593], [2.052, 7.982, -8.515], [-2.075, 8.244, -8.463], [-1.998, 4.079, -8.374], [-0.106, 7.984, -7.108], [-7.883, 4.003, -7.113], [-3.995, 8.049, -7.076], [0.099, 3.997, -7.107], [-4.124, 3.995, -7.024], [0.014, 9.984, -5.666], [-4.033, 6.028, -5.678], [-4.035, 10.044, -5.662], [0.025, 1.999, -5.708], [0.021, 5.993, -5.696], [2.004, 6.011, -4.25], [-2.004, 2.004, -4.25], [-2.004, 6.011, -4.25], [-2.004, 10.018, -4.25], [-6.011, 6.011, -4.25], [2.004, 8.014, -2.834], [-2.004, 4.007, -2.834], [-2.004, 8.014, -2.834], [-6.011, 4.007, -2.834], [-6.011, 8.014, -2.834], [-4.007, 8.014, -1.417], [0.0, 0.0, -1.417], [0.0, 4.007, -1.417], [0.0, 8.014, -1.417], [-4.007, 4.007, -1.417], [-4.007, 10.018, 0.0], [0.0, 2.004, 0.0], [0.0, 6.011, 0.0], [0.0, 10.018, 0.0], [-4.007, 6.011, 0.0], [-2.004, 6.011, 1.417], [-2.004, 10.018, 1.417], [-6.011, 6.011, 1.417], [2.004, 6.011, 1.417], [-2.004, 2.004, 1.417], [-2.004, 8.014, 2.834], [-6.011, 4.007, 2.834], [-6.011, 8.014, 2.834], [2.004, 8.014, 2.834], [-2.004, 4.007, 2.834], [0.0, 4.007, 4.25], [0.0, 8.014, 4.25], [-4.007, 4.007, 4.25], [-4.007, 8.014, 4.25], [0.0, 0.0, 4.25], [-0.001, 6.022, 5.649], [-0.001, 10.01, 5.679], [-3.99, 6.027, 5.664], [-3.963, 10.005, 5.688], [-0.03, 1.993, 5.659], [2.027, 6.045, 7.048], [-6.025, 5.975, 7.042], [-1.968, 5.941, 7.093], [-1.971, 10.141, 7.117], [-2.011, 2.04, 7.143], [1.731, 4.03, 8.41], [1.816, 8.003, 8.49], [-2.222, 4.048, 8.515], [-5.829, 4.029, 8.574], [-1.938, 7.92, 8.687], [-0.016, 0.401, 9.155], [-4.191, 7.551, 9.205], [-0.826, 4.496, 10.423], [0.015, 2.212, 10.916], [-1.463, 6.948, 10.977], [-4.41, 6.024, 11.342], [-3.423, 2.993, 11.765], [-2.579, 10.116, 11.792], [2.347, 4.936, 11.791], [1.415, 7.951, 11.839], [-6.518, 6.789, 12.974], [-2.496, 5.088, 12.993], [0.275, 5.896, 12.994], [-3.557, 7.914, 13.024], [-1.429, 1.96, 13.046], [-0.574, 9.002, 13.068], [-5.441, 4.101, 13.074], [3.415, 6.965, 13.131], [2.426, 4.936, 14.724], [-3.509, 2.99, 14.732], [-0.515, 3.932, 14.768], [1.423, 7.958, 14.773], [-2.548, 10.002, 14.774], [0.482, 0.934, 14.815], [-1.553, 6.993, 14.81], [-4.504, 5.984, 14.867], [-3.55, 7.998, 16.491], [-2.516, 4.963, 16.514], [0.459, 5.956, 16.486], [1.471, 2.96, 16.508], [-5.518, 3.954, 16.486], [-0.534, 8.996, 16.46], [-1.548, 1.954, 16.484], [3.444, 6.947, 16.46], [2.468, 4.966, 18.233], [-4.537, 5.97, 18.237], [-1.53, 6.985, 18.24], [-0.533, 3.963, 18.247], [0.462, 0.943, 18.238], [-2.538, 9.975, 18.227], [-3.539, 2.963, 18.236], [1.464, 7.97, 18.234], [0.47, 5.976, 19.973], [1.47, 2.958, 19.964], [-3.533, 7.962, 19.984], [-2.542, 4.99, 19.986], [-1.545, 1.974, 19.985], [3.478, 6.945, 19.988], [-5.544, 3.965, 19.972], [-0.529, 8.972, 19.986], [-1.495, 6.983, 21.788], [-0.511, 4.02, 21.705], [2.428, 4.919, 21.74], [-4.574, 5.977, 21.718], [-3.594, 2.989, 21.737], [1.459, 7.958, 21.685], [0.472, 0.948, 21.696], [-2.487, 9.945, 21.729]]}, "structure_relaxed_in_r2scan": {"lattice_angstrom": [[4.007, 8.015, 0.0], [-8.015, 4.007, 0.0], [3.037, -3.63, 38.559]], "species": ["Ta", "Ta", "Ta", "Ta", "Ta", "Ta", "Ta", "Ta", "Se", "Ta", "Ta", "Ta", "Ta", "Ta", "Ta", "Ta", "Se", "Se", "Se", "Se", "Zn", "Se", "Se", "Zn", "Zn", "Zn", "Zn", "Se", "Se", "Se", "Se", "Se", "Zn", "Zn", "Zn", "Zn", "Zn", "Se", "Se", "Se", "Se", "Se", "Zn", "Zn", "Zn", "Zn", "Zn", "Se", "Se", "Se", "Se", "Se", "Zn", "Zn", "Zn", "Zn", "Zn", "Se", "Se", "Se", "Se", "Se", "Zn", "Zn", "Zn", "Zn", "Zn", "Se", "Se", "Se", "Se", "Se", "Zn", "Zn", "Zn", "Zn", "Zn", "Se", "Se", "Se", "Se", "Se", "Zn", "Zn", "Zn", "Zn", "Zn", "Se", "Se", "Se", "Se", "Se", "Zn", "Zn", "Zn", "Se", "Zn", "Se", "Se", "Se", "Se", "Se", "Ta", "Ta", "Ta", "Ta", "Ta", "Ta", "Ta", "Ta", "Ta", "Ta", "Ta", "Ta", "Ta", "Ta", "Ta", "Ta", "Ta", "Ta", "Ta", "Ta", "Ta", "Ta", "Ta", "Ta", "Ta", "Ta", "Ta", "Ta", "Ta", "Ta", "Ta", "Ta", "Ta", "Ta", "Ta", "Ta", "Ta", "Ta", "Ta", "Ta", "Ta", "Ta", "Ta", "Ta", "Ta", "Ta", "Ta", "Ta"], "cartesian_positions_angstrom": [[-4.554, 5.612, -15.308], [-3.6, 2.566, -15.189], [-5.574, 8.541, -15.006], [1.45, 7.605, -15.092], [-0.56, 3.589, -15.011], [-1.55, 6.529, -15.08], [-7.595, 4.594, -15.194], [-2.541, 9.635, -14.947], [-5.482, 3.815, -13.725], [-6.592, 6.281, -13.26], [-3.552, 7.363, -13.511], [-1.668, 1.568, -13.344], [-2.828, 4.457, -13.296], [-4.673, 10.663, -13.291], [0.505, 5.719, -13.198], [-0.512, 8.44, -13.239], [-0.008, 0.577, -11.569], [-0.554, 3.684, -12.109], [-2.725, 9.343, -12.129], [-3.502, 2.289, -11.614], [-5.441, 8.449, -11.939], [-4.088, 5.927, -11.327], [-0.375, 6.921, -11.077], [1.888, 6.228, -10.342], [-2.204, 6.153, -9.618], [-5.798, 5.92, -9.441], [-2.175, 1.925, -9.648], [-6.042, 8.133, -8.632], [-5.99, 3.779, -8.573], [2.017, 7.894, -8.481], [-2.119, 8.217, -8.47], [-2.004, 4.022, -8.454], [-0.136, 7.974, -7.114], [-7.907, 3.991, -7.106], [-4.027, 8.046, -7.053], [0.039, 4.004, -7.072], [-4.101, 3.982, -7.055], [0.008, 9.982, -5.671], [-4.026, 6.009, -5.674], [-4.022, 10.04, -5.639], [0.006, 1.989, -5.69], [-0.003, 5.997, -5.668], [2.004, 6.011, -4.25], [-2.004, 2.004, -4.25], [-2.004, 6.011, -4.25], [-2.004, 10.018, -4.25], [-6.011, 6.011, -4.25], [2.004, 8.014, -2.834], [-2.004, 4.007, -2.834], [-2.004, 8.014, -2.834], [-6.011, 4.007, -2.834], [-6.011, 8.014, -2.834], [-4.007, 8.014, -1.417], [0.0, 0.0, -1.417], [0.0, 4.007, -1.417], [0.0, 8.014, -1.417], [-4.007, 4.007, -1.417], [-4.007, 10.018, 0.0], [0.0, 2.004, 0.0], [0.0, 6.011, 0.0], [0.0, 10.018, 0.0], [-4.007, 6.011, 0.0], [-2.004, 6.011, 1.417], [-2.004, 10.018, 1.417], [-6.011, 6.011, 1.417], [2.004, 6.011, 1.417], [-2.004, 2.004, 1.417], [-2.004, 8.014, 2.834], [-6.011, 4.007, 2.834], [-6.011, 8.014, 2.834], [2.004, 8.014, 2.834], [-2.004, 4.007, 2.834], [0.0, 4.007, 4.25], [0.0, 8.014, 4.25], [-4.007, 4.007, 4.25], [-4.007, 8.014, 4.25], [0.0, 0.0, 4.25], [-0.001, 6.024, 5.64], [-0.001, 10.01, 5.665], [-3.984, 6.03, 5.659], [-3.963, 10.008, 5.678], [-0.036, 1.992, 5.644], [2.029, 6.056, 7.039], [-6.026, 5.977, 7.019], [-1.956, 5.97, 7.104], [-1.974, 10.182, 7.08], [-2.017, 2.04, 7.128], [1.733, 4.029, 8.376], [1.801, 8.009, 8.477], [-2.277, 4.048, 8.47], [-5.83, 4.037, 8.563], [-1.914, 7.904, 8.768], [-0.027, 0.431, 9.097], [-4.186, 7.525, 9.176], [-0.879, 4.444, 10.368], [0.026, 2.238, 10.872], [-1.45, 6.853, 11.001], [-4.43, 6.028, 11.342], [-3.398, 3.009, 11.77], [-2.542, 10.065, 11.83], [2.346, 4.94, 11.789], [1.434, 7.952, 11.841], [-6.515, 6.77, 12.974], [-2.47, 5.108, 12.984], [0.293, 5.872, 13.054], [-3.565, 7.898, 13.042], [-1.379, 1.988, 13.059], [-0.527, 8.996, 13.135], [-5.455, 4.109, 13.1], [3.453, 6.974, 13.156], [2.439, 4.931, 14.768], [-3.488, 2.995, 14.774], [-0.511, 3.936, 14.814], [1.455, 7.96, 14.806], [-2.534, 9.987, 14.812], [0.493, 0.944, 14.844], [-1.538, 6.985, 14.827], [-4.506, 5.978, 14.892], [-3.541, 7.989, 16.509], [-2.515, 4.957, 16.53], [0.481, 5.958, 16.505], [1.48, 2.958, 16.541], [-5.513, 3.945, 16.499], [-0.511, 8.988, 16.479], [-1.534, 1.955, 16.516], [3.467, 6.951, 16.474], [2.476, 4.951, 18.267], [-4.516, 5.972, 18.25], [-1.527, 6.979, 18.246], [-0.514, 3.969, 18.294], [0.474, 0.945, 18.259], [-2.523, 9.971, 18.247], [-3.528, 2.964, 18.277], [1.476, 7.972, 18.237], [0.482, 5.984, 19.994], [1.499, 2.959, 20.029], [-3.53, 7.98, 20.021], [-2.52, 4.98, 20.026], [-1.515, 1.986, 19.998], [3.495, 6.956, 20.006], [-5.525, 3.977, 20.004], [-0.538, 8.979, 20.012], [-1.521, 6.948, 21.802], [-0.499, 4.016, 21.746], [2.462, 4.964, 21.772], [-4.517, 5.96, 21.789], [-3.55, 2.995, 21.702], [1.466, 7.963, 21.635], [0.509, 0.946, 21.701], [-2.536, 9.986, 21.719]]}}], "notes_on_the_results": {"notes": ["in cells 1, 2, 3 and 4 the two interfaces together are rich in the semiconductor's anions, as the search could choose among a face's endings and add atoms; a real contact with fewer to draw on could have another barrier", "the search could add or remove atoms at the chemical potentials given, as if from a reservoir, and the interface energy includes what that gained; had the two crystals been their only source, with pure elements left over, the same cells would give 1.39 J/m², or less if those elements reacted in turn", "the calculated gap is 0.2 to 0.4 eV narrower than the measured one"]}, "run_times": ["structure search with the learned potential PET-MAD, 7 runs (86 to 172 atoms): 362 to 531 s each on 16 vCPUs (AMD EPYC, Intel Xeon).", "r²SCAN relaxation in our DFT code, 4 runs (86 to 150 atoms): 193 to 487 s each on 16 vCPUs (AMD EPYC).", "r²SCAN single point in our DFT code (147 atoms): 460 s on 60 vCPUs (AMD EPYC).", "r²SCAN single point in our DFT code (86 atoms): 183 s on 16 vCPUs (AMD EPYC).", "r²SCAN single point in our DFT code, 2 runs (145 to 150 atoms): 257 to 326 s each on 60 vCPUs (AMD EPYC)."]}